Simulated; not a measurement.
{"material": "amorphous Si₉₀H₁₀ at 2.313 g/cm³", "family": "covalent amorphous films", "design": {"base": "Si", "second": "H", "second_percent": 10, "third": null, "third_percent": 0, "fourth": null, "fourth_percent": 0, "packing": 101}, "nominal_atomic_percent": {"H": 10.0, "Si": 90.0}, "method": "Learned potentials (NEPs) cooled 6 melts of about 107 atoms (starting temperature 1900 to 2300 K) at 4.2 to 290 K/ps, at the design's density. Of several coolings of each, the amorphous one of lowest energy was annealed by the learned potential PET-MAD. The amorphous ones were 6 from NEP89. r²SCAN+rVV10 then relaxed each glass's atoms at 0 K. Springs hindered gas molecules from forming while it was hot, and where there is Si they also hinder any O from bonding to C or H. The density is an input. So fast a quench leaves far more dangling bonds than a real film has, and the composition may really crystallise or unmix. VASP then calculated the cells in r²SCAN+rVV10 at one k-point, without spin. A cell counts as relaxed if no force is over 0.15 eV/Å. A learned potential proposes how the ions follow a strain or a field, and directions in which it slides are pinned. That can leave one cell's modulus a fifth too high. The moduli are Voigt's averages, an upper bound. Neighbours are counted within 0.4 Å of the sum of their covalent radii but not across four-membered rings, and their means are over the atoms other than hydrogen. The mean bond length averages each kind of bond's median, and leaves out bonds to hydrogen. The formation energy is from the elements' crystals and molecules, whose runs had their own cutoff and k-meshes, with no correction. The electrons' responses are plain r²SCAN's. The spectrum is of independent electrons on a finer mesh, with the empty bands raised by HSE06's shift. The index is at 633 nm, from ε∞ in a finite field, with that spectrum's dispersion. A defect's absorption can pull a cell's index below √ε∞.", "check_against_measurements": {"summary": "Against measurements on deposited films, at their measured densities, this method's mean error, and its root-mean-square error in a change, were: Young's modulus 15% high and 31% (9 cases, and 4 with no value); index 31% high and 76% (10 cases, and 7 with no value); dielectric constant κ 4% low and 23% (13 cases, and 1 with no value). Over amorphous materials of all sorts, they were 1% high and 2% for 50 bond lengths, and 1% high and 13% for 53 coordination numbers. The index did no better than predicting no change. No formation energy or thermal conductivity was compared.", "properties": {"Young's modulus": {"bar": "missed, with an error in a change of 31%, against a bar of 22% and 143% for predicting no change", "least_change_taken_as_resolved": "37%"}, "dielectric constant κ": {"bar": "missed, with an error in a change of 23%, against a bar of 15% and 40% for predicting no change", "least_change_taken_as_resolved": "27%"}, "mean bond length": {"bar": "missed, with an error in a change of 2.7% among films, against a bar of 2% and 22% for predicting no change", "least_change_taken_as_resolved": "4%"}, "mean coordination number": {"bar": "missed, with an error in a change of 13% (15% among films), against a bar of 10% and 69% for predicting no change", "least_change_taken_as_resolved": "17%"}}, "failed": {"refractive index": "an error in a change of 76%, against a bar of 3.5% and 18% for predicting no change"}}, "caution": "Some of these results are doubtful; see the notes after them.", "density_g_per_cm3": {"mean": 2.313, "standard_error": 0.0, "cells": 6}, "youngs_modulus_gpa": {"mean": 105.154, "standard_error": 2.014, "cells": 6}, "mean_coordination": {"mean": 4.005, "standard_error": 0.005, "cells": 6}, "mean_bond_length_angstrom": {"mean": 2.34, "standard_error": 0.004, "cells": 6}, "formation_energy_ev_per_atom": {"mean": 0.254, "standard_error": 0.006, "cells": 6}, "pressure_gpa": {"mean": 2.384, "standard_error": 0.435, "cells": 6}, "reuss_lower_bound_on_youngs_modulus_gpa": 102.422, "neighbours": {"H": {"Si": {"number": 1.016, "median_distance_angstrom": 1.496}}, "Si": {"H": {"number": 0.112, "median_distance_angstrom": 1.496}, "Si": {"number": 3.893, "median_distance_angstrom": 2.34}}}, "notes_on_the_results": {"remarks": ["Cell 1 gave no response to a field. Its gap in r²SCAN is under 0.25 eV, which is too narrow for a finite field.", "Cell 2 gave no response to a field. Its ε∞ was very uneven or far too large, as a level in the gap can make it, and is left out.", "Cell 3 gave no response to a field. Its ε∞ was very uneven or far too large, as a level in the gap can make it, and is left out.", "Cell 4's response to a field is kept, but is doubtful. Its gap in r²SCAN is under 0.25 eV on the spectrum's finer mesh, and defect levels often inflate such a cell's ε∞, which here is 14.5.", "HSE06's highest filled and lowest empty levels at Γ, which may be a defect's, lie 0.56, 0.31, 0.75, 0.61 eV apart in the cells. It puts the six levels on each side of the gap 0.34 eV further apart, on average, than r²SCAN does."]}, "run_times": ["melt and quenches on learned NEPs in LAMMPS, and an anneal on PET-MAD-S 1.6, 6 runs (105 to 111 atoms): 2,386 to 4,616 s each on 4 vCPUs (AMD EPYC, Intel Xeon).", "r²SCAN+rVV10 relaxation in VASP, 6 runs (105 to 111 atoms): 187 to 644 s each on 16 vCPUs (AMD EPYC, Intel Xeon).", "r²SCAN response to a field in VASP, with no result: 55 s on 16 vCPUs (AMD EPYC).", "r²SCAN+rVV10 elastic constants in VASP, 6 runs (105 to 111 atoms): 444 to 885 s each on 16 vCPUs (AMD EPYC, Intel Xeon).", "HSE06 levels in VASP, 4 runs (105 to 111 atoms): 54 to 102 s each on 16 vCPUs (AMD EPYC, Intel Xeon).", "r²SCAN optical spectrum in VASP, 4 runs (105 to 111 atoms): 185 to 271 s each on 16 vCPUs (AMD EPYC, Intel Xeon).", "r²SCAN response to a field in VASP, 3 runs (105 to 111 atoms): 607 to 800 s each on 16 vCPUs (Intel Xeon).", "r²SCAN+rVV10 force constants in VASP, 3 runs (105 to 111 atoms): 320 to 567 s each on 16 vCPUs (AMD EPYC, Intel Xeon)."]}